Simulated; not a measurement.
{"formula": "VSbSe3", "space_group": "Pnma", "property": "band gap and magnetic moments under pressure", "method": {"name": "r²SCAN+rVV10, from cells of slightly less and more volume with the shape and atoms relaxed, at 0 K", "program": "dft", "known_error": "In our tests of r²SCAN on nine mostly stiff crystals without moments, the gap's dE/d ln V was on average 1.0 eV from the measured one and its dE/dP 7 meV per GPa, though a soft crystal's error per GPa can be many times that, and those tests say nothing of a magnet's slopes."}, "notes": ["Its molecules, chains or layers are only weakly bound to one another, so the modulus, and any slope per GPa, is rough.", "The slopes leave out spin–orbit coupling, which can change them.", "The remaining notes are on the crystal's structure and ground state.", "Without a U, the gap in r²SCAN+rVV10 of a compound with moments on an open d shell can be several times too narrow.", "r²SCAN+rVV10 can choose the wrong magnetic order, or give one to a crystal that really has none."], "caution": "Some of these results are doubtful; see the notes after them.", "values": {"gap_slope_with_pressure_meV_per_GPa": 1.3, "gap_slope_with_log_volume_eV": -0.04, "least_direct_gap_slope_with_log_volume_eV": -0.16, "log_moment_slope_with_log_volume": 0.21, "hydrostatic_bulk_modulus_GPa": 32.9}, "structure": {"cell": {"a": 8.82, "b": 3.808, "c": 14.152}, "sites": [["V", "4c", 0.1309, 0.25, 0.0388], ["Sb", "4c", 0.0265, 0.25, 0.6478], ["Se", "4c", 0.0163, 0.25, 0.8838], ["Se", "4c", 0.1773, 0.25, 0.4875], ["Se", "4c", 0.281, 0.25, 0.201]], "relaxed_in": "r²SCAN+rVV10", "starting_structure": "a calculated one from the Alexandria database"}, "ground_state": {"method": "r²SCAN+rVV10", "program": "dft", "energy_above_hull_meV_per_atom": 0, "band_gap_eV": 0.59, "band_gap_with_spin_orbit_eV": 0.57, "magnetic_order": "ferromagnetic"}, "notes_on_the_results": {"notes": ["With 2% less and more volume (steps of 0.02 in ln V), and the shape and atoms relaxed, in the same magnetic order, the pressure changes by +0.71 and −0.60 GPa, which is a bulk modulus of 32.9 GPa. Each 1% of volume changes a by 0.37%, b by 0.11% and c by 0.52%.", "The r²SCAN+rVV10 gap changes by −1 meV when squeezed and by −3 meV when stretched, so dE/d ln V is −0.04 eV and dE/dP is 1.3 meV per GPa. The two sides differ, so that slope is rough.", "The least direct gap changes by +3 meV when squeezed and by −4 meV when stretched, so its dE/d ln V is −0.16 eV and its dE/dP is 4.9 meV per GPa.", "The integral of the spin density's size, which is 0.53 μB per atom, changes by −0.43% when squeezed and by +0.39% when stretched, so d ln m/d ln V is 0.21. The net moment doesn't change.", "A slope of under 1 eV in the volume is within the method's error, so even its sign is unsure."]}, "run_times": {"this_property": ["r²SCAN+rVV10 relaxation in a fixed cell, 8 runs (20 atoms, 84 k-points, spin-polarised): from 46 s (1 step) to 2.6 min (6 steps) on 16 vCPUs (Intel Xeon), summing to 11 min.", "r²SCAN+rVV10 single point with band energies, 3 runs (20 atoms, 84 k-points, bands at 47 k-points, spin-polarised): 53 to 90 s each on 16 vCPUs (Intel Xeon), summing to 3.3 min.", "Together these used 3.8 vCPU-hours."]}}